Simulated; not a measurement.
{"material": "Pnma Ni₂Si(001) on P4/mmm TiAl(101)", "family": "joints between two conductors", "design": {"substrate": "TiAl", "film": "Ni2Si", "fit": 1}, "method": "One abrupt interface between two stoichiometric slabs in vacuum, at 0 K, with the film strained to the substrate. Indices are on the axes of each space group's standard setting. Each crystal was relaxed beforehand in r²SCAN+rVV10 in VASP. The learned potential PET-MAD ranked its faces and endings, and with D3 chose the arrangement, and but for magnetic metals and some other magnets set the film's thinning and inner displacements and each slab's far face, which DFT holds as they are. r²SCAN+rVV10 in our DFT code (PAW, 480 eV, dipole correction) relaxed up to 6 Å on each side of the interface, and the same atoms of each slab alone, for up to three pairs of endings. The values are those of the pair with the highest work of separation less the cost of its two cuts, which is the potential's less what the bare slabs gain in DFT.", "check_against_measurements": {"summary": "The works were compared with published values for 30 pairs. The 6 pairs of solid elements, whose values rest on estimated surface energies, were 0.27 J/m² off (root mean square), but the 24 of a metal on a carbide, nitride or boride, mostly measured as liquid drops and then raised by 28% (the median by which the solid metals' calculated surface energies exceed their liquids' measured surface tensions), were 1.3 J/m² too high on average, and their differences hardly beat predicting none (1.15 against 1.26 J/m²). The work functions of 41 faces, nearly all of elements, were 0.31 eV off, and 0.11 eV too low on average. Works between other compounds, and the distance, are unchecked. About a fifth of the library was added after this comparison: most of its magnets, ordered alloys and semimetals, every crystal of over 24 atoms, and those with Pr, Nd or a noble gas.", "properties": {"work of separation": {"bar": "missed, with an error in a change of 1.18 J/m², against a bar of 0.45 and 1.44 for predicting no change", "least_change_taken_as_resolved": "1.45 J/m²"}, "contact potential": {"bar": "missed, with an error in a change of 0.41 eV, against a bar of 0.30 and 0.82 for predicting no change", "least_change_taken_as_resolved": "0.45 eV"}}}, "warnings": ["Nothing tests how far the two crystals would react in time, or whether this interface could be grown. Other faces, endings or oxygen contents can give very different values."], "substrate": {"formula": "TiAl", "space_group": "P4/mmm", "lattice_lengths_A": [2.806, 2.806, 4.061], "face": "(101)", "cells_in_the_ending": 1, "outer_planes_before_relaxing": "TiAl, TiAl at 2.3 Å", "on_the_relaxed_bare_face": "each element's outermost atom lies at a depth of 0.0 Å for Al and 0.1 Å for Ti", "bare_work_function_eV": 4.4}, "film": {"formula": "Ni2Si", "space_group": "Pnma", "lattice_lengths_A": [4.913, 3.698, 6.996], "face": "(001)", "cells_in_the_ending": 1, "outer_planes_before_relaxing": "Ni, Si at 0.6 Å, Ni at 1.0 Å, Ni at 1.9 Å", "on_the_relaxed_bare_face": "each element's outermost atom lies at a depth of 0.0 Å for Ni and 0.4 Å for Si", "note": "The lattice lengths are the unstrained crystal's, and the bare levels the strained film's.", "bare_work_function_eV": 4.72}, "fit": "3 cells of Ni₂Si(001) on 4 of TiAl(101), with [100] along [10-1], in 55.4 Å² and 112 atoms; the film is strained by +1.2% and +0.5% in the plane and −0.5% along its normal", "values": {"work_of_separation_J_per_m2": 3.98, "shortest_distance_across_A": 2.19, "contact_potential_eV": 0.32}, "standard_errors": {"work_of_separation_J_per_m2": 0.06, "contact_potential_eV": 0.07, "shortest_distance_across_A": 0.08}, "definitions": {"work_of_separation_J_per_m2": "The energy to part the interface into two relaxed slabs, with the film still strained.", "shortest_distance_across_A": "The shortest distance between an atom of the substrate and one of the film.", "contact_potential_eV": "The film's work function less the substrate's, on the bare faces that join.", "standard_errors": "Rough allowances for tied endings, a field in a slab, charge in r²SCAN's bands or a semimetal's gap on the k-mesh. They aren't statistical, and leave out the method's own error."}, "search": ["the learned potential PET-MAD, with D3's dispersion, relaxed 48 placings of 3 pairs of endings, and has a work of separation of 4.26 J/m² for this one", "TiAl ends, before relaxing and in one cell of its face, in TiAl, TiAl at 2.3 Å", "Ni₂Si ends, before relaxing and in one cell of its face, in Ni, Si at 0.6 Å, Ni at 1.0 Å, Ni at 1.9 Å", "TiAl's (101) is (111) on the fcc-like axes that are often used for it"], "other_endings": ["in the same DFT with Ni₂Si ending in Ni, Si at 0.4 Å, Ni at 1.0 Å, Ni at 1.6 Å, which ranks 0.14 J/m² behind: contact potential +0.18 eV and work of separation 3.85 J/m², with a bare work function of 4.58 eV for Ni₂Si and Ni–Al nearest across (its joined cell's furthest atom, of Al, moved 0.52 Å)", "in the same DFT with Ni₂Si ending in Si, Ni at 0.4 Å, Ni at 1.2 Å, Si at 1.6 Å, which ranks 0.26 J/m² behind: contact potential +0.57 eV and work of separation 3.77 J/m², with a bare work function of 4.97 eV for Ni₂Si and Ni–Al nearest across (its joined cell's furthest atom, of Ni, moved 0.41 Å)", "another pair of endings ties with the first, in this ranking or in the potential's alone, so its values could have come first"], "bonding": "shortest distance across 2.19 Å (Ni–Al, the film's atom first); contacts within 1.17 times their covalent radii and 0.7 Å of both atoms' shortest: Ni–Al 10.8 per nm² at 2.19–2.80 Å, Si–Al 5.4 per nm² at 2.56–2.64 Å, Si–Ti 10.8 per nm² at 2.59–2.98 Å, Ni–Ti 21.7 per nm² at 2.70–3.13 Å", "structure": {"cell_A": [[0.0, 4.936, 0.0], [-11.225, 0.0, 0.0], [0.0, 0.0, 38.4]], "symbols": "Ti Al Ti Al Ti Al Ti Al Ti Al Ti Al Ti Al Ti Al Ti Al Ti Al Ti Al Ti Al Ti Al Ti Al Ti Al Ti Al Ti Al Ti Al Ti Al Ti Al Ni Si Ni Ni Si Ni Ni Si Ni Ni Si Ni Ni Si Ni Ni Si Ni Ni Si Ni Ni Si Ni Ni Si Ni Ni Si Ni Ni Si Ni Ni Si Ni Ni Si Ni Ni Si Ni Ni Si Ni Ni Si Ni Ni Si Ni Ni Si Ni Ni Si Ni Ni Si Ni Ni Si Ni Ni Si Ni Ni Si Ni Ni Si Ni", "substrate_atoms": 40, "positions_from_the_learned_potential_A": [[-8.42, 3.51, 7.37], [-7.02, 1.05, 7.25], [-8.42, 0.16, 9.65], [-7.01, 2.63, 9.63], [-8.42, 1.75, 11.94], [-7.02, 4.21, 11.94], [-8.44, 3.38, 14.28], [-7.04, 0.87, 14.28], [-8.22, 0.02, 16.95], [-6.84, 2.47, 16.42], [-5.61, 3.51, 7.37], [-4.21, 1.05, 7.25], [-5.61, 0.16, 9.65], [-4.21, 2.63, 9.63], [-5.61, 1.75, 11.94], [-4.21, 4.21, 11.94], [-5.65, 3.34, 14.12], [-4.21, 0.81, 14.14], [-5.52, 4.87, 16.49], [-4.22, 2.41, 16.09], [-2.81, 3.51, 7.37], [-1.4, 1.05, 7.25], [-2.81, 0.16, 9.65], [-1.4, 2.63, 9.63], [-2.81, 1.75, 11.94], [-1.4, 4.21, 11.94], [-2.77, 3.33, 14.13], [-1.38, 0.87, 14.29], [-2.91, 4.88, 16.5], [-1.6, 2.48, 16.44], [-0.0, 3.51, 7.37], [-9.82, 1.05, 7.25], [-0.0, 0.16, 9.65], [-9.82, 2.63, 9.63], [0.0, 1.75, 11.94], [-9.82, 4.21, 11.94], [-11.21, 3.38, 14.29], [-9.82, 0.9, 14.43], [-0.19, 0.02, 16.96], [-9.81, 2.57, 16.62], [-0.45, 0.0, 31.15], [-2.32, 3.78, 30.68], [-2.32, 1.45, 30.31], [-0.45, 3.05, 29.53], [-0.45, 0.82, 29.1], [-2.32, 4.5, 28.42], [-2.32, 2.04, 27.86], [-0.45, 3.27, 27.23], [-0.45, 0.62, 26.84], [-2.32, 3.89, 26.01], [-2.32, 1.24, 25.64], [-0.45, 2.48, 24.99], [-0.45, 0.01, 24.38], [-2.32, 3.7, 23.74], [-2.34, 1.41, 23.35], [-0.45, 3.07, 22.58], [-0.46, 0.8, 22.17], [-2.32, 4.48, 21.47], [-2.35, 2.01, 20.87], [-0.46, 3.3, 20.38], [-0.45, 0.55, 19.9], [-2.25, 3.86, 18.92], [-2.23, 1.23, 18.64], [-0.32, 2.47, 18.3], [-4.19, 0.0, 31.15], [-6.06, 3.78, 30.68], [-6.06, 1.45, 30.31], [-4.19, 3.05, 29.53], [-4.19, 0.82, 29.1], [-6.06, 4.5, 28.42], [-6.06, 2.04, 27.86], [-4.19, 3.27, 27.23], [-4.19, 0.62, 26.84], [-6.06, 3.89, 26.01], [-6.06, 1.24, 25.64], [-4.19, 2.48, 24.99], [-4.19, 0.01, 24.38], [-6.06, 3.7, 23.74], [-6.04, 1.41, 23.35], [-4.19, 3.07, 22.55], [-4.19, 0.79, 22.09], [-6.06, 4.48, 21.47], [-6.03, 2.01, 20.87], [-4.19, 3.32, 20.31], [-4.19, 0.51, 19.76], [-6.13, 3.86, 18.92], [-6.15, 1.25, 18.63], [-4.17, 2.4, 18.28], [-7.93, 0.0, 31.15], [-9.8, 3.78, 30.68], [-9.8, 1.45, 30.31], [-7.93, 3.05, 29.53], [-7.93, 0.82, 29.1], [-9.8, 4.5, 28.42], [-9.8, 2.04, 27.86], [-7.93, 3.27, 27.23], [-7.93, 0.62, 26.84], [-9.8, 3.89, 26.01], [-9.8, 1.24, 25.64], [-7.93, 2.48, 24.99], [-7.93, 0.01, 24.38], [-9.8, 3.7, 23.74], [-9.8, 1.41, 23.37], [-7.92, 3.07, 22.58], [-7.92, 0.8, 22.17], [-9.8, 4.51, 21.53], [-9.8, 2.04, 20.94], [-7.91, 3.31, 20.37], [-7.92, 0.55, 19.9], [-9.8, 3.91, 19.06], [-9.8, 1.17, 18.77], [-8.07, 2.48, 18.31]], "relaxed_positions_A": [[-8.42, 3.51, 7.37], [-7.02, 1.05, 7.25], [-8.42, 0.16, 9.65], [-7.01, 2.63, 9.63], [-8.42, 1.75, 11.94], [-7.02, 4.21, 11.94], [-8.44, 3.37, 14.29], [-7.05, 0.86, 14.3], [-8.24, 0.03, 16.94], [-6.84, 2.49, 16.44], [-5.61, 3.51, 7.37], [-4.21, 1.05, 7.25], [-5.61, 0.16, 9.65], [-4.21, 2.63, 9.63], [-5.61, 1.75, 11.94], [-4.21, 4.21, 11.94], [-5.65, 3.32, 14.14], [-4.21, 0.8, 14.16], [-5.52, 4.88, 16.52], [-4.22, 2.42, 16.12], [-2.81, 3.51, 7.37], [-1.4, 1.05, 7.25], [-2.81, 0.16, 9.65], [-1.4, 2.63, 9.63], [-2.81, 1.75, 11.94], [-1.4, 4.21, 11.94], [-2.77, 3.32, 14.15], [-1.37, 0.86, 14.31], [-2.9, 4.88, 16.53], [-1.59, 2.49, 16.46], [-0.0, 3.51, 7.37], [-9.82, 1.05, 7.25], [-0.0, 0.16, 9.65], [-9.82, 2.63, 9.63], [0.0, 1.75, 11.94], [-9.82, 4.21, 11.94], [-11.21, 3.37, 14.3], [-9.82, 0.89, 14.44], [-0.16, 0.03, 16.95], [-9.81, 2.58, 16.64], [-0.45, -0.03, 31.2], [-2.32, 3.74, 30.73], [-2.32, 1.41, 30.35], [-0.45, 3.01, 29.57], [-0.45, 0.79, 29.14], [-2.32, 4.46, 28.46], [-2.32, 2.0, 27.9], [-0.45, 3.24, 27.27], [-0.45, 0.59, 26.88], [-2.32, 3.86, 26.06], [-2.32, 1.2, 25.68], [-0.45, 2.44, 25.04], [-0.45, -0.02, 24.43], [-2.32, 3.67, 23.78], [-2.33, 1.38, 23.4], [-0.46, 3.06, 22.61], [-0.46, 0.81, 22.21], [-2.32, 4.49, 21.55], [-2.35, 2.02, 20.9], [-0.46, 3.34, 20.4], [-0.45, 0.59, 19.95], [-2.26, 3.87, 18.96], [-2.22, 1.23, 18.68], [-0.32, 2.48, 18.34], [-4.19, -0.03, 31.2], [-6.06, 3.74, 30.73], [-6.06, 1.41, 30.35], [-4.19, 3.01, 29.57], [-4.19, 0.79, 29.14], [-6.06, 4.46, 28.46], [-6.06, 2.0, 27.9], [-4.19, 3.24, 27.27], [-4.19, 0.59, 26.88], [-6.06, 3.86, 26.06], [-6.06, 1.2, 25.68], [-4.19, 2.44, 25.04], [-4.19, -0.02, 24.43], [-6.06, 3.67, 23.78], [-6.04, 1.38, 23.4], [-4.19, 3.06, 22.58], [-4.19, 0.81, 22.14], [-6.05, 4.49, 21.55], [-6.03, 2.02, 20.9], [-4.19, 3.35, 20.34], [-4.19, 0.55, 19.84], [-6.11, 3.87, 18.95], [-6.15, 1.25, 18.67], [-4.17, 2.4, 18.31], [-7.93, -0.03, 31.2], [-9.8, 3.74, 30.73], [-9.8, 1.41, 30.35], [-7.93, 3.01, 29.57], [-7.93, 0.79, 29.14], [-9.8, 4.46, 28.46], [-9.8, 2.0, 27.9], [-7.93, 3.24, 27.27], [-7.93, 0.59, 26.88], [-9.8, 3.86, 26.06], [-9.8, 1.2, 25.68], [-7.93, 2.44, 25.04], [-7.93, -0.02, 24.43], [-9.8, 3.67, 23.78], [-9.8, 1.39, 23.42], [-7.92, 3.06, 22.61], [-7.92, 0.81, 22.2], [-9.8, 4.51, 21.6], [-9.8, 2.05, 20.96], [-7.92, 3.34, 20.4], [-7.92, 0.59, 19.94], [-9.8, 3.92, 19.1], [-9.8, 1.17, 18.77], [-8.06, 2.49, 18.34]], "largest_force_eV_per_A": 0.014}, "run_times": ["structure search with the learned potential PET-MAD and D3 (112 atoms): 168 s on 16 vCPUs (Intel Xeon).", "r²SCAN+rVV10 relaxation of a slab in our DFT code, 7 runs (40 to 112 atoms): 42 to 415 s each on 16 vCPUs (Intel Xeon).", "r²SCAN+rVV10 single point of a slab in our DFT code, 7 runs (40 to 112 atoms): 58 to 626 s each on 16 vCPUs (Intel Xeon)."]}